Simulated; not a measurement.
{"material": "amorphous Fe₄₈B₃₀Co₂₂", "nominal_atomic_percent": {"B": 30.0, "Co": 22.0, "Fe": 48.0}, "how_its_cells_were_made": "The learned potential PET-OMat-S 1.0 cooled 4 melts of about 100 atoms (starting temperature 2500 to 2600 K) at 69 to 73 K/ps, with its pressure corrected to DFT's, to 45% of their starting temperature, and then to 300 K in a few ps. VASP, in r²SCAN at one k-point, with collinear spin from a ferromagnetic start, then relaxed each glass's atoms and volume at 0 K. So fast a quench leaves more disorder than a real glass has, and the composition may really crystallise or unmix.", "cell": "Number 4 of 4. One cell's values scatter about the glass's.", "atoms_in_the_cell": {"B": 30, "Co": 22, "Fe": 48}, "structure": {"method": "A learned potential's quench, relaxed in r²SCAN by VASP.", "cubic_cell_side_angstrom": 9.881, "positions_angstrom": {"B": [[9.15, 4.24, 8.27], [1.74, 6.14, 8.66], [3.39, 2.84, 1.7], [4.34, 9.25, 9.3], [8.66, 7.79, 6.39], [2.11, 7.66, 4.12], [4.04, 4.89, 5.31], [3.84, 2.0, 6.31], [0.09, 1.28, 1.58], [1.53, 4.55, 3.47], [4.11, 7.01, 7.09], [2.37, 6.6, 6.97], [0.0, 5.46, 1.23], [7.07, 6.92, 2.89], [8.71, 7.13, 3.44], [6.07, 0.98, 1.81], [2.9, 1.9, 4.68], [4.42, 4.67, 1.77], [1.07, 1.95, 4.9], [6.02, 4.25, 0.9], [5.59, 7.73, 3.25], [7.04, 8.12, 0.36], [8.88, 4.29, 6.46], [0.83, 1.38, 8.46], [8.31, 3.04, 3.65], [0.19, 0.54, 5.34], [1.9, 8.08, 2.45], [7.4, 6.55, 9.49], [5.55, 9.76, 3.25], [5.63, 7.51, 6.5]], "Co": [[1.39, 6.98, 0.72], [4.18, 0.43, 5.13], [8.17, 9.76, 5.45], [6.41, 2.38, 9.61], [9.35, 1.28, 3.52], [5.02, 3.0, 4.91], [2.49, 2.8, 8.02], [5.39, 2.91, 2.17], [0.65, 6.37, 2.98], [0.5, 7.28, 7.19], [2.01, 0.09, 1.64], [9.26, 5.99, 5.27], [8.4, 2.19, 5.64], [8.46, 8.3, 8.82], [5.92, 8.98, 5.07], [3.41, 5.13, 7.79], [1.75, 2.32, 2.96], [8.55, 7.09, 1.35], [4.23, 1.08, 0.67], [0.16, 2.66, 7.14], [9.24, 2.41, 9.71], [5.98, 4.99, 8.89]], "Fe": [[2.36, 8.49, 6.07], [6.71, 1.5, 3.96], [4.33, 1.35, 8.27], [7.54, 9.02, 3.16], [8.24, 0.98, 8.15], [7.05, 8.77, 7.14], [0.13, 9.57, 7.23], [5.63, 5.48, 6.46], [2.18, 4.55, 1.53], [4.2, 7.04, 4.97], [1.81, 2.13, 0.43], [4.95, 3.43, 7.32], [6.19, 1.33, 6.56], [2.93, 7.73, 8.58], [7.66, 2.54, 1.78], [8.08, 5.06, 2.86], [1.81, 0.04, 4.05], [9.57, 6.25, 9.12], [2.04, 0.99, 6.53], [7.4, 3.38, 7.68], [7.99, 0.23, 0.95], [3.29, 6.36, 2.67], [7.14, 7.0, 4.99], [2.4, 0.09, 8.85], [0.07, 8.3, 4.74], [0.07, 3.81, 4.65], [3.5, 3.95, 3.53], [9.84, 3.53, 2.05], [9.83, 8.92, 2.31], [6.25, 0.04, 9.13], [5.54, 7.4, 8.75], [5.92, 6.38, 1.29], [4.1, 3.46, 9.73], [0.91, 4.95, 7.08], [2.4, 3.55, 5.73], [5.6, 8.9, 1.41], [7.2, 4.18, 5.12], [2.02, 5.86, 5.06], [3.45, 8.22, 0.95], [3.76, 5.88, 0.13], [5.53, 5.41, 3.67], [3.75, 8.71, 3.32], [7.89, 6.0, 7.4], [8.09, 4.63, 0.23], [4.48, 9.16, 7.17], [0.23, 9.71, 9.79], [3.95, 1.24, 2.95], [0.99, 4.28, 9.45]]}}, "density": {"method": "The volume that VASP's r²SCAN gave after the learned potential's quench.", "known_error": "Against 31 measured amorphous metals it was 3% high on average, and its root-mean-square error in a change was 9%.", "g_per_cm3": 7.4}}